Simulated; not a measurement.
{"formula": "Hg2BrF", "space_group": "Cm", "property": "refractive index and optical absorption", "method": {"name": "r²SCAN+rVV10 by independent particles, moved to HSE06's gap, without excitons, local fields, phonons or spin–orbit coupling", "program": "dft", "known_error": "In our tests on 54 crystals with direct gaps over 1.2 eV, it missed the refractive index measured below the gap by 3% on average, while Abbe numbers were about a quarter too high, and absorption near the edge was often only half the measured."}, "notes": ["Local fields would lower the index and the absorption most for light polarised perpendicular to its layers. In our tests on four layered semiconductors, that index less the one within the layers was 0.2 to 0.6 too high, so a large birefringence may be half the real one, and a small one many times too small or of the wrong sign.", "The onsets share the error of HSE06's gap. In our tests on 150 semiconductors to which it gave 1 to 4 eV, HSE06 missed the measured gap by 0.3 eV on average, and was up to about 1 eV too narrow in ionic ones.", "Coordinates of k are in the reciprocal axes of the conventional cell.", "The remaining notes are on the crystal's structure and ground state.", "The gap of a halide in r²SCAN+rVV10 is typically 25 to 35% too narrow, by our tests."], "caution": "Some of these results are doubtful; see the notes after them.", "values": {"refractive_index_at_long_wavelengths": 2.22, "electronic_permittivity": 4.95, "refractive_index_at_589_nm": 2.38, "refractive_index_at_589_nm_by_polarisation": {"along b": 2.13, "at 13° from c": 2.16, "at 27° from a": 2.79}, "birefringence_at_long_wavelengths": 0.496, "birefringence_at_589_nm": 0.655, "abbe_number": 9.3, "onset_of_direct_absorption_at_1_per_μm_eV": 3.15, "onset_above_band_gap_eV": 0.57, "onset_of_direct_absorption_at_10_per_μm_eV": 3.15, "direct_absorption_at_589_nm_per_μm": 0, "efficiency_of_an_ideal_solar_cell_0.5_μm_thick_by_direct_absorption_percent": 2.5}, "structure": {"cell": {"a": 11.509, "b": 4.071, "c": 4.58, "beta": 104.28}, "sites": [["Hg", "2a", 0, 0, 0], ["Hg", "2a", 0.229, 0, 0.1576], ["Br", "2a", 0.4481, 0, 0.4784], ["F", "2a", 0.8079, 0, 0.915]], "relaxed_in": "r²SCAN+rVV10", "starting_structure": "a calculated one from the Alexandria database"}, "ground_state": {"method": "r²SCAN+rVV10", "program": "dft", "energy_above_hull_meV_per_atom": 74, "magnetic_order": "none"}, "notes_on_the_results": {"notes": ["Every transition is moved up by 0.56 eV, which makes the least direct gap 3.15 eV, as in HSE06. The band gap in HSE06 is 2.57 eV, and without phonons nothing is absorbed between the two.", "The transition across r²SCAN+rVV10's least direct gap, at a point near k = (1.05, 0.07, −0.09), is allowed: its Kane energy 2|p|²/m is 4.43 eV, as a mean over polarisations.", "The polarisations' onsets lie close together: their spread, from where one reaches 1 per μm to where all do, is 0.01 eV.", "Up to 10 eV, the mean ε₂, smoothed by 0.1 eV, has peaks of 6.9 at 4.3 eV, 6.4 at 5.9 eV and 4.9 at 7.0 eV.", "Sunlight (AM1.5G) offers 5.4 mA/cm² above the band gap of 2.57 eV, of which a film 500 nm thick on a mirror, with no reflection at its front, absorbs 1.2 by direct transitions. With only the radiative loss of a perfect absorber with that gap, a film's efficiency would be 2.5%. With so indirect a gap a real film also absorbs with a phonon's help, as silicon does, and could be far more efficient.", "Spin–orbit coupling, which is left out, narrows the least direct gap by 0.09 eV, and may move the onsets by as much.", "The remaining notes are on the crystal's structure and ground state.", "Another structure of this formula, one from Alexandria in space group Cm too but with its atoms arranged differently, lies 15 meV per atom below the crystal."]}, "run_times": {"this_property": ["HSE06 single point with band energies (4 atoms, 100 k-points, bands at 4 k-points): 19 s on 16 vCPUs (Intel Xeon).", "r²SCAN+rVV10 single point with independent-particle optics (4 atoms, 200 k-points, 100-point k-mesh for the optics, 47 bands, k·p interpolation between the k-points): 40 s on 4 vCPUs (Intel Xeon).", "r²SCAN+rVV10 single point with independent-particle optics (4 atoms, 200 k-points, 1 k-point for the optics, 9 empty bands): 31 s on 4 vCPUs (Intel Xeon).", "Together these used 9.8 vCPU-minutes."]}}